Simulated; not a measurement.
{"formula": "Sr2FeRuO6", "space_group": "Fm-3m", "property": "refractive index and optical absorption", "method": {"name": "r²SCAN+U by independent particles, moved to HSE06's gap, without excitons, local fields, phonons or spin–orbit coupling", "program": "dft", "known_error": "We have no test on magnets, and in our tests on 54 other crystals with direct gaps over 1.2 eV, it missed the refractive index measured below the gap by 3% on average."}, "notes": ["The onsets share the error of HSE06's gap. In our tests on 44 magnetic insulators of 3d metals, HSE06 missed the measured gap, mostly an edge of absorption, by 0.7 eV on average, and was usually too wide.", "The remaining notes are on the crystal's structure and ground state.", "r²SCAN+U can choose the wrong magnetic order, or give one to a crystal that really has none."], "caution": "Some of these results are doubtful; see the notes after them.", "values": {"refractive_index_at_long_wavelengths": 2.47, "electronic_permittivity": 6.09, "refractive_index_at_589_nm": 2.71, "abbe_number": null, "onset_of_direct_absorption_at_1_per_μm_eV": 2.82, "onset_above_band_gap_eV": 0.52, "onset_of_direct_absorption_at_10_per_μm_eV": 2.95, "direct_absorption_at_589_nm_per_μm": 0, "efficiency_of_an_ideal_solar_cell_0.5_μm_thick_by_direct_absorption_percent": 8.3}, "structure": {"cell": {"a": 7.853}, "sites": [["Sr", "8c", 0.25, 0.25, 0.25], ["Fe", "4a", 0, 0, 0], ["Ru", "4b", 0.5, 0.5, 0.5], ["O", "24e", 0.253, 0, 0]], "relaxed_in": "r²SCAN+U (U = 2.5 eV on Fe)", "starting_structure": "a calculated one from the Materials Project"}, "ground_state": {"method": "r²SCAN+U", "program": "dft", "energy_above_hull_meV_per_atom": 0, "magnetic_order": "antiferromagnetic"}, "notes_on_the_results": {"notes": ["Every transition is moved up by 1.24 eV, which makes the least direct gap 2.37 eV, as in HSE06. The band gap in HSE06 is 2.31 eV, and without phonons nothing is absorbed between the two.", "The transition across r²SCAN+U's least direct gap is forbidden or nearly so: its Kane energy 2|p|²/m is under 0.01 eV. The first transition at that point whose mean Kane energy is 1 eV or more lies 2.43 eV higher.", "Direct absorption that is under 1 per μm, but can still matter in a thick piece, begins at the least direct gap of 2.37 eV.", "Some polarisation reaches 1 per μm at 2.49 eV, and at 2.84 eV all of them do, a spread of 0.35 eV.", "Up to 9 eV, the mean ε₂, smoothed by 0.1 eV, has peaks of 9.5 at 3.1 eV, 11 at 4.9 eV, 3.4 at 6.3 eV and 3.5 at 8.0 eV.", "The mean index rises by 0.3135 from 656 to 486 nm, for an Abbe number of 5.5, which doesn't count, since the crystal absorbs at or near those wavelengths.", "Sunlight (AM1.5G) offers 8.9 mA/cm² above the band gap of 2.31 eV, of which a film 500 nm thick on a mirror, with no reflection at its front, absorbs 4.5 by direct transitions. With only the radiative loss of a perfect absorber with that gap, a film's efficiency would be 8.3%. That is as uncertain as the absorption near the edge.", "The shift exceeds the gap that it corrects, so the strength of the absorption near the edge is uncertain. Where that absorption is strong, the index is uncertain too, even at long wavelengths. In a magnet one shift for all transitions is crude, and those within an ion's own shell, which colour many such crystals, are missing. Its magnetic order, with its orbitals, has less symmetry than the given structure, and so adds to any difference between polarisations. Domains, or warmth, would average that part out.", "The order of its spins splits polarisations that the given structure makes alike, so the spread of the onsets is unsure, and the birefringence may owe something to that order.", "HSE06 can hold up moments and open a false gap in a compound of a 4d or 5d metal that is really a metal, as many ruthenates and molybdates are.", "The remaining notes are on the crystal's structure and ground state.", "In its magnetic order, a distortion shifts atoms by up to 0.03 Å, which is averaged out in the structure that is given.", "The crystal has moments on Ru, which has no U, and in our tests on such compounds the gap in r²SCAN+U was typically a third of HSE06's.", "The ground state leaves out spin–orbit coupling, which is strong on Ru, and can change or remove the moments, and with them the order and any gap."]}, "run_times": {"this_property": ["HSE06 single point (20 atoms, 32 k-points, spin-polarised): 40 s on 16 vCPUs (AMD EPYC).", "r²SCAN+U single point with independent-particle optics (20 atoms, 196 k-points, 183 bands, k·p interpolation between the k-points, spin-polarised): 68 s on 16 vCPUs (AMD EPYC).", "r²SCAN+U single point with independent-particle optics (20 atoms, 196 k-points, 1 k-point for the optics, 66 empty bands, spin-polarised): 42 s on 16 vCPUs (AMD EPYC).", "Together these used 40 vCPU-minutes."]}}